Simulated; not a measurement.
{"formula": "Ag2MoTe4O12", "space_group": "C2/c", "property": "orbital make-up of the electronic states", "method": {"name": "r²SCAN, with Löwdin's projections of the states", "program": "our DFT code", "known_error": "In our tests on 61 crystals, our DFT code and VASP agreed within 0.05 eV on a centre and 1 point on a share nine times in ten, but another choice of orbitals often changes a share by 10 to 60% of itself, and typically moves a centre by 0.1 eV, or by 0.3 for an early metal's d and 0.7 for a metal's p."}, "notes": ["Our DFT code projects the states on free atoms' orbitals, made orthogonal by Löwdin's method, and our own script averages over energy, so counts and shares are approximate.", "A shell's centre is the mean energy of the middle 80% of its filled states, over all its element's atoms, and its marks are the means around their 10% and 90% points. Its count includes its share of the bonds, so a formally empty shell has one too.", "What a shell has below the lowest energy that is counted, as in the 2s bands of N, O and F, is left out, so its count can be short.", "Energies are from the valence-band top, and states are counted down to −12 eV, or −17 for Te 5s. A shell may have gaps between its marks, so its centre is a mean and needn't be a level. Weight in a distant band can pull a mark far out, and the centre too.", "The shares of the highest filled and the lowest empty state are means over any states that are degenerate with them. Those within 0.3 eV can differ, since a flatter band nearby can outweigh that state.", "The rest of the states lies in shells that aren't named, such as most elements' outer s, or in no orbital, as between the atoms. Most metals' empty p shells aren't projected on, so their neighbours' counts and shares take in part of that weight.", "These states are calculated without spin–orbit coupling, which would split Te 5p.", "The remaining notes are on the crystal's structure and ground state.", "r²SCAN puts Cu's and Ag's filled d levels too high, so such a compound's gap is typically 0.8 to 1.5 eV too narrow, and can close."], "structure": {"cell": {"a": 17.642, "b": 5.764, "c": 11.513, "beta": 104.94}, "sites": [["Ag", "8f", 0.2135, 0.2253, 0.2672], ["Mo", "4e", 0, 0.3362, 0.25], ["Te", "8f", 0.0923, 0.2201, 0.5942], ["Te", "8f", 0.1552, 0.3248, 0.9305], ["O", "8f", 0.0107, 0.3746, 0.6336], ["O", "8f", 0.0214, 0.148, 0.1448], ["O", "8f", 0.1086, 0.4016, 0.3338], ["O", "8f", 0.1559, 0.157, 0.7496], ["O", "8f", 0.156, 0.4916, 0.5815], ["O", "8f", 0.2454, 0.0704, 0.0734]], "relaxed_in": "r²SCAN", "starting_structure": "a measured one from the Crystallography Open Database"}, "values": {"filled_shells": {"Ag 4d": {"electrons_per_atom": 9.9, "centre_eV": -1.12, "lower_mark_eV": -2.9, "upper_mark_eV": -0.2}, "Mo 4d": {"electrons_per_atom": 3.4, "centre_eV": -4.9, "lower_mark_eV": -6.5, "upper_mark_eV": -2.9}, "Te 5s": {"electrons_per_atom": 1.4, "centre_eV": -8.51, "lower_mark_eV": -11.3, "upper_mark_eV": -1.3}, "Te 5p": {"electrons_per_atom": 1.9, "centre_eV": -4.69, "lower_mark_eV": -7.0, "upper_mark_eV": -1.4}, "O 2p": {"electrons_per_atom": 4.9, "centre_eV": -3.26, "lower_mark_eV": -6.5, "upper_mark_eV": -1.0}}, "shares_within_0.3_eV_of_the_valence_band_top_percent": {"Ag 4d": 56, "O 2p": 38, "Te 5p": 2, "Te 5s": 2, "Mo 4d": 1, "the rest": 2}, "shares_within_0.3_eV_of_the_conduction_band_bottom_percent": {"Mo 4d": 52, "O 2p": 29, "Te 5p": 10, "the rest": 8}, "shares_of_the_highest_filled_state_percent": {"O 2p": 47, "Ag 4d": 44, "Te 5p": 4, "Te 5s": 3, "Mo 4d": 1, "the rest": 2}, "shares_of_the_lowest_empty_state_percent": {"Mo 4d": 51, "O 2p": 29, "Te 5p": 11, "the rest": 7}}, "ground_state": {"method": "r²SCAN", "program": "our DFT code", "energy_above_hull_meV_per_atom": 0, "magnetic_order": "none"}, "run_times": {"this_property": ["Our DFT code, r²SCAN single point with density of states (38 atoms, 75 k-points, 500-point k-mesh for the density of states): 6.3 min on 16 vCPUs (AMD EPYC)."]}}